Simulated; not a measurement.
{"step": "Ni(cyclo[CCHCHCHCH])* → Ni* + cyclo[CCHCHCHCH]*", "face": "NiSi₂(111)", "about": "Part of a network of reactions for the thermal atomic layer deposition of NiSi2 on itself. The slab was cut from the crystal at rev-vdW-DF2's lattice (a = 5.437 Å), and is 10.9 Å thick, with its lowest 50% of atoms held and Si outermost. In rev-vdW-DF2 it had the lowest surface energy of 18 endings of 9 low-index faces that aren't polar, each in its smallest cell, at chemical potentials midway between those of the film's equilibria with its two neighbouring solids. In rev-vdW-DF2's tests of this slab with Cl, CO and an adatom, a finer k-mesh than the energies' moved an energy of adsorption by up to 0.02 eV (2.5%), a wider cell (where the site was the same) by 0.009 eV (1.1%), and more held layers by 0.01 eV (1.2%), where the percentages are of those energies' mean size.", "method": "Plane-wave PAW DFT in our DFT code. rev-vdW-DF2 made the structures and vibrations, from starts that learned potentials proposed, and r²SCAN+rVV10, optB88-vdW and RPBE are single points on those structures. optB88-vdW is close kin to rev-vdW-DF2, so their agreement shows little, and RPBE has no dispersion, so it binds large fragments too weakly. A star marks what is adsorbed. Each fragment is alone in its cell on a clean face, where a film that grows is crowded and rough. Energies are electronic, with no zero-point energy unless they say so. The slab is Ni36Si72, with its lowest 54 atoms held, in a cell of 1.15 nm² by 30 Å, with a dipole correction. Its k-mesh is 2×2 shifted for structures and 3×3 shifted for energies, which are extrapolated from a Gaussian smearing of 0.2 eV. Each energy had a search for lower electronic states. rev-vdW-DF2's also tested for a magnet, and the other methods have spin only where it found one. Wavenumbers are with the slab held still, so by the reduced mass the stretch of a bond to one of its atoms is too low, by up to about half where that atom is much the lighter. Reactants and products are each at their lowest found, and apart, from runs that aren't among those timed here. Atoms count as bonded within 1.22 times the sum of their covalent radii plus 0.1 Å, and hollows of different stacking aren't told apart.", "search": "The learned potential PET-MAD began 32 scans, and refined the lowest, which it also tried at 24 other places. Another learned potential climbed from 32 copies of the lowest tops. DFT tried 4 of the lowest paths, and a lower one may exist. Moves between sites and conformers are taken to be faster than the step. One calculator jumped between all these structures, which is the likely cause of any warning on its trajectory's energy.", "known_errors": ["Against 15 barriers of small molecules on Ru, Rh, Ir and NiAl, derived from measurements (three are those of functionals that match molecular beams, one of them RPBE), the mean absolute error was 0.41 eV (46% of the mean size) in rev-vdW-DF2, 0.50 (55%) in r²SCAN+rVV10, 0.35 (39%) in optB88-vdW and 0.16 (18%) in RPBE. On average rev-vdW-DF2 put the 7 from the gas 0.56 eV (77%) too low, the 5 splittings on the surface 0.29 eV (31%) too low and the 3 recombinations 0.28 eV (22%) too high. In rev-vdW-DF2, 29 differences between them of over 0.2 eV (0.87 on average) were 58% off, and 86% had the right sign. So rev-vdW-DF2 missed our pass mark (0.2 eV and 25%, with differences under 50% off and 85% right in sign). RPBE met it. Trends between faces are barely tested. No measured case had a halogen, a precursor or a large ligand, or was on Mo or a silicide.", "In all 26 whole reactions that were checked against tabulated enthalpies (of metal halides, carbonyls and RuO₄), all four methods put the way from the gaseous precursor to the film too far uphill, by a mean 1.6 to 1.9 eV a molecule (47% to 57% of the mean size). Their spread doesn't show this error, and how it's shared among the steps is unknown.", "A random 162 steps were searched again on PET-MAD alone, about three times as hard and from another seed. In rev-vdW-DF2 its top was over 0.1 eV lower (about 14% of a typical barrier) in 24, and that much higher in 11. Only 10 of the lower ones were converged saddles that lead to the products, and those were at most 0.5 eV lower.", "As a test of the program alone, VASP made r²SCAN+rVV10 single points on the same structures for 1099 steps of smaller fragments without spin. Its barriers differed from our DFT code's by a mean 0.004 eV (0.6% of their mean size), and by at most 0.03."], "outcome": "In DFT a rough band between a minimum of the reactants and one of the products showed no saddle above both, so the top is the highest minimum on it.", "top_above_the_reactants_eV": {"rev-vdW-DF2": 0.64, "r²SCAN+rVV10": 0.77, "optB88-vdW": 0.66, "RPBE": 0.76, "range": "0.13 eV, 18% of their mean size (0.13 eV without RPBE)"}, "reaction_energy_eV": {"rev-vdW-DF2": 0.24, "r²SCAN+rVV10": 0.27, "optB88-vdW": 0.29, "RPBE": 0.32, "range": "0.08 eV, 29% of their mean size (0.05 eV without RPBE)", "signs": "agree"}, "rates": {"about": "By transition-state theory, at kT/h over the highest in free energy of the top and the two sides, with no tunnelling, diffusion or count of equivalent paths. Where two fragments meet, a constant is per site, and is to be multiplied by both coverages. The adsorbate's atoms vibrate harmonically on a rigid slab, with imaginary modes and those under 50 cm⁻¹ raised to that, which understates the entropy of what is loosely bound.", "°C": [200, 300, 400], "forward": {"rev-vdW-DF2_zero_point_change_to_the_top_eV": -0.04, "rev-vdW-DF2_prefactor_over_the_top_at_300_°C_per_s": "1.8e+13", "log10_rate_constant_per_s": {"rev-vdW-DF2": [6.8, 8.0, 8.9], "r²SCAN+rVV10": [5.4, 6.9, 7.9], "optB88-vdW": [6.6, 7.9, 8.8], "RPBE": [5.6, 7.0, 8.0], "range": [1.4, 1.1, 1.0], "range_without_RPBE": [1.4, 1.1, 1.0]}}, "backward": {"rev-vdW-DF2_zero_point_change_to_the_top_eV": -0.01, "rev-vdW-DF2_prefactor_over_the_top_at_300_°C_per_s": "4.2e+13", "log10_rate_constant_per_s": {"rev-vdW-DF2": [9.3, 10.2, 10.8], "r²SCAN+rVV10": [8.2, 9.2, 10.0], "optB88-vdW": [9.7, 10.4, 11.0], "RPBE": [8.9, 9.9, 10.5], "range": [1.5, 1.2, 1.0], "range_without_RPBE": [1.5, 1.2, 1.0]}}}, "in_rev-vdW-DF2": {"apart": {"Ni(cyclo[CCHCHCHCH])*": "Ni to 1 Ni and 2 Si; C to 1 Si", "Ni*": "Ni to 3 Ni and 4 Si", "cyclo[CCHCHCHCH]*": "C to 1 Ni and 1 Si; C to 1 Si (×2)"}, "along_the_path": {"before": {"eV_against_the_top_on_the_structures_mesh": 0.0, "parting_Ni1–C5_Å": 2.29, "bonded": "Ni to 3 Ni and 4 Si; C to 1 Si (×2)"}, "top": {"eV_against_the_top_on_the_structures_mesh": 0.0, "parting_Ni1–C5_Å": 2.29, "bonded": "Ni to 3 Ni and 4 Si; C to 1 Si (×2)"}, "after": {"eV_against_the_top_on_the_structures_mesh": -0.09, "parting_Ni1–C5_Å": 3.38, "bonded": "Ni to 3 Ni and 4 Si; C to 1 Si (×2)"}}, "at_the_top": {"bonds_to_the_slab_Å": {"Ni1–Si(s)": [2.28, 2.29, 2.31, 2.38], "Ni1–Ni(s)": [2.61, 2.64, 2.69], "C2–Si(s)": [1.91], "C3–Si(s)": [2.0]}, "own_bonds_Å": {"C2–C3": 1.51, "Ni1–C5": 2.29, "C3–C5": 1.5, "C5–C7": 1.4, "C2–C9": 1.38, "C7–C9": 1.44}, "bader_charge_e": -1.36, "bader_charges_e": {"Ni1": -0.15, "C2": -0.68, "C3": -0.51, "C5": -0.12, "C7": -0.07, "C9": -0.05}, "work_function_eV": {"clean": 4.74, "with_it": 4.32}, "d_band_centre_of_the_bonded_atoms_when_clean_eV": -2.67, "largest_move_of_a_slab_atom_Å": 0.29, "wavenumbers_cm-1": "95 105 163 178 189 199 219 279 341 541 628 749 788 801 829 845 873 934 971 1033 1059 1159 1205 1319 1353 1448 2997 3079 3103 3122", "structure_Å": "Ni1 0.00 0.00 0.68; C2 -2.61 -1.92 1.67; C3 -1.20 -2.41 1.86; H4 -1.08 -3.40 2.32; C5 -0.49 -1.26 2.52; H6 0.49 -1.35 3.00; C7 -1.42 -0.24 2.74; H8 -1.22 0.69 3.28; C9 -2.71 -0.68 2.28; H10 -3.60 -0.05 2.28; Si(s) 0.10 -0.03 -1.60; Ni(s) -1.85 -1.07 -0.97; Ni(s) 0.09 2.19 -0.74; Ni(s) 1.94 -1.20 -0.65; Si(s) 1.98 1.06 0.12; Si(s) -1.88 1.11 -0.04; Si(s) -0.18 -2.31 0.15; Si(s) -3.67 -2.29 0.13"}}, "notes": ["Another path has a saddle in rev-vdW-DF2, at +0.53 eV from this top."], "run_times": ["a search for a fragment's poses with the learned potential PET-MAD (118 atoms): 1,171 s on 16 vCPUs (AMD EPYC).", "a search for a step's saddles with the learned potential PET-MAD (118 atoms): 2,988 s on 16 vCPUs (AMD EPYC).", "rev-vdW-DF2 search for a saddle and its ends in our DFT code, with the learned potential PET-MAD choosing the steps, 2 runs (118 atoms): 614 to 3,117 s each on 16 vCPUs (AMD EPYC).", "rev-vdW-DF2 relaxation of a slab in our DFT code (108 atoms): 33 s on 16 vCPUs (AMD EPYC).", "rev-vdW-DF2 single point on a slab in our DFT code, with a search for lower electronic states, 3 runs (108 to 118 atoms): 26 to 384 s each on 16 vCPUs (AMD EPYC).", "r²SCAN+rVV10 single point on a slab in our DFT code, with a search for lower electronic states, 2 runs (108 to 118 atoms): 154 to 250 s each on 16 vCPUs (AMD EPYC).", "optB88-vdW single point on a slab in our DFT code, with a search for lower electronic states, 2 runs (108 to 118 atoms): 47 to 56 s each on 16 vCPUs (AMD EPYC).", "RPBE single point on a slab in our DFT code, with a search for lower electronic states, 2 runs (108 to 118 atoms): 34 to 52 s each on 16 vCPUs (AMD EPYC).", "searches for saddles and their ends with a learned potential, and not DFT (118 atoms): 38 s on one shared H100.", "rev-vdW-DF2 force constants of an adsorbate by finite differences in our DFT code, 2 runs (118 atoms): 446 to 553 s each on 16 vCPUs (AMD EPYC)."]}